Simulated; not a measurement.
{"material": "monolayer phosphorene on NbSe₂", "family": "contacts to monolayer semiconductors", "design": {"channel": "phosphorene", "contact": "NbSe2", "face": null}, "system": "monolayer phosphorene on NbSe₂", "channel": "phosphorene", "contact": "NbSe₂", "contact_structure": "2H", "contact_face": "(0001)", "method": "One unstrained sheet on a slab of the contact, relaxed in r²SCAN+rVV10 by our DFT code, with 0.1 eV of Gaussian smearing, from a structure that the learned potential PET-MAD had chosen and relaxed. The free sheet's HSE06 band edges, with spin–orbit shifts from r²SCAN in VASP, are placed by the electrostatic potential at the sheet's innermost atoms. The values are the cells' weighted mean.", "check_against_measurements": {"summary": "Against published spectra of 18 monolayers on clean conductors (such as those of Bruix et al.), hole barriers were 0.20 eV off (root mean square, and 0.64 at worst), and the change from one channel to another 0.13 eV off, while three monolayer transistors' electron barriers (Xing et al. and Liu et al.) were 0.16 to 0.63 eV under the calculated ones. The change from one contact to another is much less sure: in those spectra it was 0.23 eV off, no better than predicting no change (0.20), and in devices, mostly of thicker flakes that were calculated as one sheet, it was 0.34 eV off against 0.42, a gain that rests on one laboratory's series, with only 5 of 14 large calculated changes measured at half their size or more. One more measured contact gave no result, as its relaxation didn't settle. A later comparison, with one spectrum each of MoSSe, WSSe, PtTe₂, phosphorene, arsenene and PbI₂ (such as that of Sakano et al.), was worse: their hole barriers were 0.38 eV off (0.73 for phosphorene), and a change of channel 0.41 eV, against 0.73 for predicting none. Beyond those, only the dichalcogenides of Mo and W, PtSe₂, InSe and GaSe were compared. The other properties, the metallic compounds and most of the other contacts weren't.", "properties": {"electron barrier": {"bar": "missed, with an error of 0.23 eV in a change of contact in spectra, against 0.20 for predicting no change, though it met the bar in devices and, over all the spectra, for a change of channel", "least_change_taken_as_resolved": "0.45 eV"}, "hole barrier": {"bar": "missed, with an error of 0.23 eV in a change of contact in spectra, against 0.20 for predicting no change, though it met the bar in devices and, over all the spectra, for a change of channel", "least_change_taken_as_resolved": "0.45 eV"}}, "failed": {"a barrier's change between two contacts, against spectra": "an error in a change of 0.23 eV, against a bar of 0.40 and 0.20 for predicting no change, though it beat that against devices"}}, "limits": "This is an ideal, clean and static contact to an undoped sheet, unlike a metal that is evaporated straight onto one. The free sheet's edges are moved rigidly, which leaves out the contact's screening of the gap and the mixing of their states. Barriers read from transistors can be far lower. Only pure Fe, Co and Ni have spin, and no charge density wave is looked for, though a contact's free top layer can relax into one. The sheet can shift one thin slab's work function by up to about 0.3 eV.", "definitions": "The electron barrier is the sheet's conduction edge less the Fermi level, and the hole barrier the Fermi level less its valence edge. The spacing is between the two facing planes of atoms. The work of separation parts the two without letting either relax.", "free_sheet": {"structure": "black phosphorus", "lattice_A": [3.287, 4.587], "ionisation_energy_eV": 5.432, "electron_affinity_eV": 3.915}, "values": {"electron_barrier_eV": 1.316, "hole_barrier_eV": 0.201, "work_function_of_slab_underside_eV": 5.756, "vacuum_level_change_on_adding_sheet_eV": -0.499, "rigid_work_of_separation_J_per_m2": 0.324, "spacing_between_outer_planes_A": 3.382}, "cells": [{"contact_thickness": "2 layers", "contact_strains": [0.0272, -0.0303], "area_A2": 165.82, "weight": 1, "values": {"electron_barrier_eV": 1.316, "hole_barrier_eV": 0.201, "work_function_of_slab_underside_eV": 5.756, "vacuum_level_change_on_adding_sheet_eV": -0.499, "rigid_work_of_separation_J_per_m2": 0.324, "spacing_between_outer_planes_A": 3.382}, "largest_force_eV_per_A": 0.016, "structure_from_learned_potential": {"cell_A": [[-9.86, 9.173, 0.0], [-13.147, -4.587, 0.0], [0.0, 0.0, 29.247]], "symbols": ["P", "P", "P", "P", "P", "P", "P", "P", "P", "P", "P", "P", "P", "P", "P", "P", "P", "P", "P", "P", "P", "P", "P", "P", "P", "P", "P", "P", "P", "P", "P", "P", "P", "P", "P", "P", "P", "P", "P", "P", "P", "P", "P", "P", "Se", "Se", "Se", "Se", "Se", "Se", "Se", "Se", "Se", "Se", "Se", "Se", "Se", "Se", "Se", "Se", "Nb", "Nb", "Nb", "Nb", "Nb", "Nb", "Nb", "Nb", "Nb", "Nb", "Nb", "Nb", "Nb", "Nb", "Nb", "Nb", "Se", "Se", "Se", "Se", "Se", "Se", "Se", "Se", "Se", "Se", "Se", "Se", "Se", "Se", "Se", "Se", "Se", "Se", "Se", "Se", "Se", "Se", "Se", "Se", "Se", "Se", "Se", "Se", "Se", "Se", "Se", "Se", "Nb", "Nb", "Nb", "Nb", "Nb", "Nb", "Nb", "Nb", "Nb", "Nb", "Nb", "Nb", "Nb", "Nb", "Nb", "Nb", "Se", "Se", "Se", "Se", "Se", "Se", "Se", "Se", "Se", "Se", "Se", "Se", "Se", "Se", "Se", "Se"], "positions_A": [[-35.069, 8.315, 22.217], [-33.418, 9.772, 22.247], [-33.408, 10.581, 20.161], [-35.041, 12.058, 20.111], [-31.764, 3.725, 22.179], [-30.122, 5.186, 22.17], [-30.142, 6.027, 20.098], [-31.78, 7.5, 20.159], [-31.768, 8.31, 22.246], [-30.119, 9.768, 22.204], [-30.136, 10.584, 20.119], [-31.774, 12.053, 20.13], [-28.481, 3.724, 22.162], [-26.844, 5.191, 22.151], [-26.835, 6.027, 20.074], [-28.49, 7.481, 20.08], [-28.475, 8.309, 22.163], [-26.841, 9.78, 22.152], [-26.844, 10.604, 20.07], [-28.5, 12.06, 20.102], [-25.202, 3.732, 22.18], [-23.559, 5.19, 22.177], [-23.548, 6.037, 20.104], [-25.19, 7.502, 20.106], [-25.198, 8.322, 22.188], [-23.556, 9.786, 22.192], [-23.537, 10.605, 20.108], [-25.192, 12.061, 20.07], [-21.918, 3.725, 22.203], [-20.265, 5.175, 22.22], [-20.279, 6.009, 20.147], [-21.902, 7.495, 20.159], [-21.911, 8.324, 22.235], [-20.259, 9.776, 22.198], [-20.266, 10.614, 20.122], [-21.905, 12.085, 20.132], [-18.623, 3.711, 22.185], [-16.984, 5.177, 22.166], [-16.987, 6.007, 20.087], [-18.632, 7.469, 20.104], [-15.341, 3.719, 22.15], [-13.707, 5.189, 22.165], [-13.689, 6.021, 20.087], [-15.34, 7.48, 20.085], [-17.296, 3.378, 16.768], [-14.013, 4.513, 16.771], [-10.732, 5.665, 16.766], [-7.44, 6.816, 16.762], [-14.844, 1.076, 16.766], [-11.552, 2.221, 16.765], [-8.256, 3.379, 16.768], [-4.973, 4.524, 16.767], [-12.376, -1.213, 16.767], [-9.085, -0.064, 16.775], [-5.794, 1.08, 16.768], [-2.511, 2.222, 16.761], [-9.9, -3.506, 16.763], [-6.618, -2.357, 16.756], [-3.34, -1.214, 16.771], [-0.046, -0.074, 16.78], [-16.777, 1.456, 15.103], [-13.496, 2.598, 15.107], [-10.197, 3.741, 15.11], [-6.905, 4.89, 15.105], [-14.309, -0.841, 15.106], [-11.016, 0.3, 15.109], [-7.738, 1.451, 15.11], [-4.455, 2.602, 15.105], [-11.848, -3.14, 15.113], [-8.563, -1.979, 15.107], [-5.267, -0.837, 15.103], [-1.978, 0.293, 15.112], [-19.233, 3.744, 15.105], [-15.944, 4.883, 15.104], [-12.672, 6.038, 15.109], [-9.386, 7.19, 15.109], [-17.303, 3.373, 13.437], [-14.015, 4.516, 13.437], [-10.732, 5.662, 13.448], [-7.445, 6.812, 13.447], [-14.84, 1.077, 13.441], [-11.552, 2.222, 13.45], [-8.265, 3.37, 13.445], [-4.978, 4.519, 13.436], [-12.373, -1.22, 13.447], [-9.087, -0.066, 13.438], [-5.803, 1.081, 13.441], [-2.513, 2.22, 13.45], [-9.911, -3.508, 13.447], [-6.623, -2.362, 13.448], [-3.334, -1.217, 13.442], [-0.048, -0.07, 13.441], [-15.338, 3.058, 10.331], [-12.051, 4.204, 10.331], [-8.764, 5.351, 10.331], [-18.624, 1.911, 10.331], [-12.873, 0.764, 10.331], [-9.586, 1.911, 10.331], [-6.299, 3.058, 10.331], [-16.159, -0.382, 10.331], [-10.408, -1.529, 10.331], [-7.121, -0.382, 10.331], [-3.834, 0.764, 10.331], [-13.694, -2.676, 10.331], [-17.803, 5.351, 10.331], [-14.516, 6.498, 10.331], [-11.229, 7.644, 10.331], [-21.089, 4.204, 10.331], [-16.707, 1.529, 8.673], [-13.42, 2.676, 8.673], [-10.134, 3.822, 8.673], [-6.847, 4.969, 8.673], [-14.242, -0.764, 8.673], [-10.956, 0.382, 8.673], [-7.669, 1.529, 8.673], [-4.382, 2.676, 8.673], [-11.777, -3.058, 8.673], [-8.49, -1.911, 8.673], [-5.204, -0.764, 8.673], [-1.917, 0.382, 8.673], [-19.172, 3.822, 8.673], [-15.885, 4.969, 8.673], [-12.599, 6.115, 8.673], [-9.312, 7.262, 8.673], [-15.338, 3.058, 7.0], [-12.051, 4.204, 7.0], [-8.764, 5.351, 7.0], [-18.624, 1.911, 7.0], [-12.873, 0.764, 7.0], [-9.586, 1.911, 7.0], [-6.299, 3.058, 7.0], [-16.159, -0.382, 7.0], [-10.408, -1.529, 7.0], [-7.121, -0.382, 7.0], [-3.834, 0.764, 7.0], [-13.694, -2.676, 7.0], [-17.803, 5.351, 7.0], [-14.516, 6.498, 7.0], [-11.229, 7.644, 7.0], [-21.089, 4.204, 7.0]]}, "structure_after_dft": {"cell_A": [[-9.86, 9.173, 0.0], [-13.147, -4.587, 0.0], [0.0, 0.0, 29.247]], "symbols": ["P", "P", "P", "P", "P", "P", "P", "P", "P", "P", "P", "P", "P", "P", "P", "P", "P", "P", "P", "P", "P", "P", "P", "P", "P", "P", "P", "P", "P", "P", "P", "P", "P", "P", "P", "P", "P", "P", "P", "P", "P", "P", "P", "P", "Se", "Se", "Se", "Se", "Se", "Se", "Se", "Se", "Se", "Se", "Se", "Se", "Se", "Se", "Se", "Se", "Nb", "Nb", "Nb", "Nb", "Nb", "Nb", "Nb", "Nb", "Nb", "Nb", "Nb", "Nb", "Nb", "Nb", "Nb", "Nb", "Se", "Se", "Se", "Se", "Se", "Se", "Se", "Se", "Se", "Se", "Se", "Se", "Se", "Se", "Se", "Se", "Se", "Se", "Se", "Se", "Se", "Se", "Se", "Se", "Se", "Se", "Se", "Se", "Se", "Se", "Se", "Se", "Nb", "Nb", "Nb", "Nb", "Nb", "Nb", "Nb", "Nb", "Nb", "Nb", "Nb", "Nb", "Nb", "Nb", "Nb", "Nb", "Se", "Se", "Se", "Se", "Se", "Se", "Se", "Se", "Se", "Se", "Se", "Se", "Se", "Se", "Se", "Se"], "positions_A": [[-35.06, 8.331, 22.234], [-33.409, 9.794, 22.274], [-33.395, 10.601, 20.172], [-35.028, 12.082, 20.114], [-31.761, 3.736, 22.189], [-30.118, 5.201, 22.195], [-30.142, 6.042, 20.108], [-31.778, 7.52, 20.163], [-31.764, 8.323, 22.268], [-30.115, 9.787, 22.234], [-30.128, 10.594, 20.131], [-31.763, 12.079, 20.126], [-28.474, 3.735, 22.171], [-26.839, 5.212, 22.175], [-26.83, 6.043, 20.079], [-28.488, 7.508, 20.09], [-28.47, 8.322, 22.194], [-26.838, 9.801, 22.188], [-26.837, 10.616, 20.085], [-28.494, 12.08, 20.11], [-25.194, 3.747, 22.202], [-23.55, 5.213, 22.202], [-23.545, 6.05, 20.108], [-25.187, 7.53, 20.11], [-25.192, 8.337, 22.21], [-23.55, 9.81, 22.216], [-23.529, 10.623, 20.11], [-25.186, 12.086, 20.084], [-21.909, 3.742, 22.221], [-20.255, 5.199, 22.25], [-20.274, 6.02, 20.157], [-21.894, 7.511, 20.162], [-21.908, 8.338, 22.25], [-20.254, 9.795, 22.214], [-20.266, 10.63, 20.119], [-21.902, 12.114, 20.128], [-18.611, 3.73, 22.211], [-16.972, 5.203, 22.192], [-16.976, 6.011, 20.088], [-18.624, 7.484, 20.095], [-15.328, 3.737, 22.183], [-13.695, 5.214, 22.196], [-13.675, 6.033, 20.093], [-15.331, 7.499, 20.072], [-17.344, 3.4, 16.787], [-14.066, 4.543, 16.734], [-10.786, 5.688, 16.76], [-7.464, 6.852, 16.735], [-14.899, 1.084, 16.728], [-11.588, 2.239, 16.68], [-8.286, 3.391, 16.739], [-5.012, 4.544, 16.692], [-12.428, -1.186, 16.759], [-9.11, -0.028, 16.746], [-5.841, 1.102, 16.789], [-2.558, 2.253, 16.723], [-9.93, -3.496, 16.735], [-6.655, -2.334, 16.682], [-3.394, -1.206, 16.733], [-0.085, -0.06, 16.69], [-16.83, 1.557, 15.06], [-13.591, 2.623, 15.066], [-10.188, 3.827, 15.066], [-7.007, 4.923, 15.059], [-14.331, -0.832, 15.057], [-11.048, 0.235, 15.064], [-7.736, 1.461, 15.066], [-4.528, 2.548, 15.064], [-11.841, -3.054, 15.071], [-8.655, -1.952, 15.062], [-5.319, -0.73, 15.058], [-2.084, 0.326, 15.068], [-19.232, 3.751, 15.057], [-16.03, 4.841, 15.061], [-12.695, 6.047, 15.065], [-9.408, 7.113, 15.066], [-17.347, 3.4, 13.347], [-14.06, 4.548, 13.41], [-10.784, 5.689, 13.381], [-7.47, 6.849, 13.398], [-14.888, 1.088, 13.41], [-11.588, 2.243, 13.464], [-8.296, 3.385, 13.398], [-5.011, 4.539, 13.445], [-12.422, -1.192, 13.378], [-9.111, -0.027, 13.399], [-5.847, 1.109, 13.35], [-2.558, 2.252, 13.412], [-9.942, -3.494, 13.401], [-6.656, -2.339, 13.448], [-3.383, -1.206, 13.411], [-0.084, -0.052, 13.463], [-15.338, 3.058, 10.374], [-12.051, 4.204, 10.374], [-8.764, 5.351, 10.374], [-18.624, 1.911, 10.374], [-12.873, 0.764, 10.374], [-9.586, 1.911, 10.374], [-6.299, 3.058, 10.374], [-16.159, -0.382, 10.374], [-10.408, -1.529, 10.374], [-7.121, -0.382, 10.374], [-3.834, 0.764, 10.374], [-13.694, -2.676, 10.374], [-17.803, 5.351, 10.374], [-14.516, 6.498, 10.374], [-11.229, 7.644, 10.374], [-21.089, 4.204, 10.374], [-16.707, 1.529, 8.717], [-13.42, 2.676, 8.717], [-10.134, 3.822, 8.717], [-6.847, 4.969, 8.717], [-14.242, -0.764, 8.717], [-10.956, 0.382, 8.717], [-7.669, 1.529, 8.717], [-4.382, 2.676, 8.717], [-11.777, -3.058, 8.717], [-8.49, -1.911, 8.717], [-5.204, -0.764, 8.717], [-1.917, 0.382, 8.717], [-19.172, 3.822, 8.717], [-15.885, 4.969, 8.717], [-12.599, 6.115, 8.717], [-9.312, 7.262, 8.717], [-15.338, 3.058, 7.044], [-12.051, 4.204, 7.044], [-8.764, 5.351, 7.044], [-18.624, 1.911, 7.044], [-12.873, 0.764, 7.044], [-9.586, 1.911, 7.044], [-6.299, 3.058, 7.044], [-16.159, -0.382, 7.044], [-10.408, -1.529, 7.044], [-7.121, -0.382, 7.044], [-3.834, 0.764, 7.044], [-13.694, -2.676, 7.044], [-17.803, 5.351, 7.044], [-14.516, 6.498, 7.044], [-11.229, 7.644, 7.044], [-21.089, 4.204, 7.044]]}}], "notes_on_the_results": {"notes": ["the contact's top layer has distorted, by up to 0.09 Å, as in a charge density wave that fits this cell or by the sheet's pull, while the slab's bottom was held flat, so the barriers and the step in the vacuum level include any change that this makes in the contact", "in the slab's own method the sheet's valence edge lies at +0.04 eV from the Fermi level, so with 0.1 eV of smearing holes enter that band and hold the Fermi level there; the hole barrier uses HSE06's edge with its spin–orbit shift, which lies at −0.24 eV from that one"]}, "run_times": ["starting structure from the learned potential PET-MAD (140 atoms): 37 s on 16 vCPUs (AMD EPYC).", "r²SCAN+rVV10 relaxation in our DFT code (140 atoms): 1,987 s on 60 vCPUs (AMD EPYC).", "r²SCAN+rVV10 single point in our DFT code (140 atoms): 187 s on 60 vCPUs (AMD EPYC).", "r²SCAN+rVV10 single points on the whole and its two parts in our DFT code (140 atoms): 138 s on 60 vCPUs (AMD EPYC)."]}